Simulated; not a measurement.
{"formula": "Tl2Hg3Se4", "space_group": "C2/c", "property": "an insulator's band gap by Slater's half-occupation idea, a semilocal stand-in for GW", "method": {"name": "the DFT-1/2 method, starting from the crystal as relaxed in r²SCAN+rVV10", "program": "VASP 6.6.1; Quantum ESPRESSO 7.5 for the free atoms' tabulated potentials", "run_in": "PBEsol-1/2", "in_general": "Ferreira, Marques and Teles's method (2008) adds to PBEsol the change in an atom's potential on losing half an electron, cut off to give the widest gap. It is self-consistent, without spin–orbit coupling. Against Tran and Blaha's measured gaps (2017), ours average 0.3 eV too wide for 32 semiconductors (at worst 1.0), and too narrow for five wide-gap oxides (0.5), seven wide-gap halides (1.0), and copper(I) oxide and halides (0.9). Quantum ESPRESSO's atomic code gives that change in the potential, and VASP the levels. Our own scripts trim the change, add it to the PAW data, choose the shells and radii, and find the band edges.", "caveats": ["Its base functional and its rule for d shells were kept here partly because the alternatives overshot measured gaps further, and this crystal may have been among those compared."]}, "caution": "Some of these results are doubtful; see the notes after them.", "structure": {"cell": {"a": 12.01, "b": 6.972, "c": 13.282, "beta": 116.2}, "sites": [["Tl", "8f", 0.1661, 0.0861, 0.0472], ["Hg", "4e", 0, 0.1349, 0.25], ["Hg", "8f", 0.0572, 0.3802, 0.6528], ["Se", "8f", 0.0987, 0.3597, 0.4325], ["Se", "8f", 0.1839, 0.1026, 0.7624]], "relaxed_in": "r²SCAN+rVV10", "starting_structure": "a measured one from the Crystallography Open Database"}, "values": {"band_gap_in_PBEsol-1/2_in_eV": 1.88, "excess_of_the_least_direct_gap_over_the_band_gap_in_PBEsol-1/2_in_eV": 0}, "notes_on_the_results": {"notes": ["Band gap in PBEsol-1/2, by VASP, on the structure that r²SCAN+rVV10 gave: 1.88 eV, direct, at Γ.", "In plain PBEsol, the valence top's projection on the atoms' orbitals is 76% Se p and 11% Hg d. Tl 6s came to hold a quarter of it once another shell had been corrected. Half an electron was taken from each of Se 4p and Tl 6s.", "The radii were scanned on a coarser k-mesh, where plain PBEsol gives a gap of 0.98 eV. With Se 4p's potential cut off at 1.59, 1.86 and 2.18 Å, the gap is 1.70, 1.87 and 1.80 eV, against 1.01 without it, so 1.92 Å was taken, at the peak of a curve through those. With Tl 6s's potential cut off at 1.44, 1.68 and 1.97 Å, the gap is 1.87, 1.88 and 1.88 eV, against 1.61 without it, so 1.83 Å was taken, at the peak of a curve through those.", "With the correction, Hg 5d holds 17% of the top on that mesh, short of the quarter from which a shell is corrected. Correcting it too would give 2.04 eV there, in place of 1.88. That threshold is only a convention, and a like crystal may fall on its other side.", "With the correction, the projection is 76% Se p and 19% Hg d at the valence top, and 32% Hg s, 31% Se p, 15% Se s and 12% Hg d at the conduction bottom. Only 59% of the bottom projects on the atoms' orbitals, so much of it lies outside their spheres, which those shares don't show.", "Band gap in r²SCAN+rVV10 itself, by our DFT code in the ground state: 1.35 eV, indirect, from a point near k = (0.87, 0.32, −0.32) to Γ. Here k is in the reciprocal axes of the conventional cell."]}, "run_times": {"this_calculation": ["VASP, PBEsol-1/2 ground state and band-edge search, with the coarser runs that choose the correction (18 atoms, 24 k-points): 26 min on 16 vCPUs (AMD EPYC)."]}}